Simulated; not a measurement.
{"formula": "NaLi2Co(CO3)(PO4)", "space_group": "P2_1", "property": "band gap", "method": {"name": "HSE06, without phonons or spin–orbit coupling", "program": "dft", "known_error": "In our tests on 44 magnetic insulators of 3d metals, HSE06 missed the measured gap, mostly an edge of absorption, by 0.7 eV on average, and was usually too wide."}, "notes": ["Whether the gap is direct is judged in the zone of the magnetic cell, which is twice as large as the crystal's primitive cell and folds its bands.", "Excitations within a partly filled d shell can absorb light far below this gap.", "The remaining notes are on the crystal's structure and ground state.", "r²SCAN+U can choose the wrong magnetic order, or give one to a crystal that really has none."], "structure": {"cell": {"a": 5.008, "b": 6.523, "c": 8.429, "beta": 95.1}, "sites": [["Na", "2a", 0.2266, 0, 0.2649], ["Li", "2a", 0.2319, 0.4736, 0.2739], ["Li", "2a", 0.2941, 0.7485, 0.8977], ["Co", "2a", 0.2908, 0.2266, 0.661], ["C", "2a", 0.1809, 0.2396, 0.9543], ["P", "2a", 0.2294, 0.7361, 0.5909], ["O", "2a", 0.0079, 0.2164, 0.8317], ["O", "2a", 0.078, 0.2635, 0.4383], ["O", "2a", 0.0996, 0.2647, 0.0928], ["O", "2a", 0.2969, 0.5469, 0.697], ["O", "2a", 0.35, 0.9161, 0.6935], ["O", "2a", 0.3459, 0.7221, 0.4296], ["O", "2a", 0.4307, 0.2378, 0.9307]], "relaxed_in": "r²SCAN+U (U = 2.3 eV on Co)", "starting_structure": "a calculated one from the Materials Project"}, "values": {"band_gap_eV": 4.86, "gap_type": "indirect, but nearly direct", "least_direct_gap_eV": 4.89, "sizes_of_the_largest_moments_within_atomic_spheres_μB": {"Co": 2.62}}, "ground_state": {"method": "r²SCAN+U", "program": "dft", "energy_above_hull_meV_per_atom": 38, "band_gap_eV": 3.72, "magnetic_order": "antiferromagnetic"}, "run_times": {"this_property": ["HSE06 single point with band energies (52 atoms, 12 k-points, bands at 7 k-points, spin-polarised): 10 min on 16 vCPUs (Intel Xeon)."]}}